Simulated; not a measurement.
{"formula": "Zn2Ni3O8", "space_group": "P6_3mc", "property": "band gap", "method": {"name": "HSE06, without phonons or spin–orbit coupling, but for the values that name the coupling", "program": "dft", "known_error": "In our tests on eight compounds of Cr, Fe, Co or Ni without moments, HSE06's gap was always wider than the measured one, by 0.5 to 2.3 eV, about as much as it lay above plain r²SCAN's."}, "notes": ["If this gap lies between the filled and the empty d levels of Ni, HSE06 may overstate it, since in pyrite it sets such levels over 1 eV farther apart than GW does (Zhang and Jiang, 2021, Front. Chem. 9, 747972)."], "caution": "The crystal's structure or ground state is in some doubt; see the notes after the results.", "values": {"band_gap_eV": 1.84, "gap_type": "indirect", "valence_top_at": "Γ", "conduction_bottom_at": "M", "least_direct_gap_eV": 1.97, "least_direct_gap_at": "M", "band_gap_with_spin_orbit_eV": 1.83}, "structure": {"cell": {"a": 5.658, "c": 9.08}, "sites": [["Zn", "2b", "1/3", "2/3", 0], ["Zn", "2b", "1/3", "2/3", 0.384], ["Ni", "6c", 0.1647, 0.8353, 0.6728], ["O", "2a", 0, 0, 0.0706], ["O", "2b", "1/3", "2/3", 0.7782], ["O", "6c", 0.1554, 0.8446, 0.2786], ["O", "6c", 0.4813, 0.5187, 0.5554]], "relaxed_in": "r²SCAN+U (U = 2.4 eV on Ni)", "starting_structure": "a calculated one from the Alexandria database"}, "ground_state": {"method": "r²SCAN+U", "program": "dft", "energy_above_hull_meV_per_atom": 104, "band_gap_eV": 0.61, "magnetic_order": "none"}, "notes_on_the_results": {"notes": ["The gap with spin–orbit coupling is HSE06's, less the 0.01 eV that the coupling takes from the gap in r²SCAN on this structure.", "The remaining notes are on the crystal's structure and ground state.", "Another structure of this formula, one from the Materials Project in space group C2/m, lies 22 meV per atom below the crystal."]}, "run_times": {"this_property": ["HSE06 single point with band energies (26 atoms, 75 k-points, bands at 5 k-points): 85 s on 16 vCPUs (AMD EPYC).", "r²SCAN single point, 2 runs (26 atoms): 15 s (48 k-points) and 31 s (196 k-points) on 4 vCPUs (AMD EPYC).", "r²SCAN single point with band energies (26 atoms, 144 k-points, bands at 65 k-points): 20 s on 16 vCPUs (AMD EPYC).", "r²SCAN single point with band energies (26 atoms, 144 k-points, bands at 18 k-points): 37 s on 4 vCPUs (AMD EPYC).", "r²SCAN+SOC single point with band energies (26 atoms, 75 k-points, with a search for the band edges over many further k-points): 54 s on 16 vCPUs (AMD EPYC).", "Together these used 48 vCPU-minutes.", "Of these, the runs added for a hybrid functional (methods run: HSE06) used 23 vCPU-minutes.", "Of these, the runs added for a study of the band edges with spin–orbit coupling (methods run: r²SCAN, r²SCAN+SOC) used 25 vCPU-minutes.", "A calculation may also rest on runs that weren't added for it."]}}